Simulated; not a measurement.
{"formula": "Nb3Ni6Al2", "space_group": "Im-3m", "property": "plasma frequency and Fermi velocity", "method": {"name": "r²SCAN", "program": "The DFT code and BoltzTraP2 26.3.1", "known_error": "In our tests on 28 metals, its plasma frequencies missed the measured ones by 13% in the median and were mostly too high, most of all in the magnets Fe and FeSn, at 1.7 and 2.6 times the measured."}, "notes": ["BoltzTraP2 interpolated the bands from 511 irreducible k-points. The sums over the Fermi surface are at 300 K, without spin–orbit coupling. The plasma frequency is Drude's, unscreened. All electrons are taken to have one mean free path λ, which isn't calculated. Correlations that make electrons heavier are left out."], "values": {"plasma_frequency_eV": 3.43, "rms_fermi_velocity_1e5_m_per_s": 2.63, "resistivity_times_mean_free_path_1e-16_ohm_m2": 12.0}, "structure": {"cell": {"a": 8.296}, "sites": [["Nb", "12e", 0.2616, 0, 0], ["Ni", "24h", 0, 0.3458, 0.3458], ["Al", "8c", 0.25, 0.25, 0.25]], "relaxed_in": "r²SCAN", "starting_structure": "a calculated one from the Alexandria database"}, "ground_state": {"method": "r²SCAN", "program": "dft", "energy_above_hull_meV_per_atom": 44, "magnetic_order": "none"}, "notes_on_the_results": {"notes": ["On their own k-mesh, these sums have 0.84 states per eV and atom at the Fermi level."]}, "run_times": {"this_property": ["r²SCAN single point with band energies, 9 runs (22 atoms, 6×6×6 k-mesh): from 8 s (bands at 20 k-points) to 85 s (bands at 320 k-points) on 16 vCPUs (Intel Xeon), summing to 7.1 min.", "BoltzTraP2, band interpolation and Boltzmann transport, 5 runs (22 atoms, 13 bands): from 4 s (20 irreducible k-points) to 10 s (511 irreducible k-points) on 4 vCPUs (AMD EPYC), summing to 27 s.", "Together these used 1.9 vCPU-hours."]}}